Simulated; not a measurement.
{"formula": "CuAu4Ga", "space_group": "Cmmm", "property": "relaxed structure and formation energy", "method": {"name": "r²SCAN", "program": "dft", "known_error": "On alloys and other crystals with few anions or none in our tests, it missed measured formation enthalpies by 0.05 eV per atom and volumes by 1.5% on average. Its competing phases and elements may have used any of our builds. Put on one zero, their energies agreed within 0.13 meV per atom in nine of ten, but about one magnetic run in fifty ended in another state."}, "notes": ["DFT took every step of the relaxation. No distortion of lower symmetry was looked for, except any that an order of spins or orbitals brings, so the crystal may be unstable against one.", "The values with spin–orbit coupling rest on a further run, with no atom moved. All the others leave it out.", "The hull is built from a list of measured and predicted phases of these elements, in the same method. Most of those were relaxed by a learned potential and then loosely by DFT, which in a few left the potential's cell as it was.", "In our tests the cohesive energies of 22 transition metals missed by 0.4 eV per atom on average, and a compound carries its elements' errors in proportion.", "The states at the Fermi level are averaged over about 0.1 eV.", "A label such as Au1 counts that element's sites, in the structure's order.", "The formation energy is relative to fcc Cu, fcc Au and α-Ga.", "Our list of phases has no other structure of this formula, so none was compared."], "caution": "Some of these results are doubtful; see the notes after them.", "values": {"formation_energy_eV_per_atom": -0.073, "energy_above_hull_meV_per_atom": 28, "cohesive_energy_eV_per_atom": 3.48, "band_gap_eV": 0.0, "states_at_fermi_level_per_eV_per_atom": 0.29, "unenhanced_sommerfeld_coefficient_mJ_per_K2_per_mol_of_atoms": 0.67, "density_g_per_cm3": 15.83, "volume_Å3_per_atom": 16.1, "magnetic_order": "none", "formation_energy_with_spin_orbit_eV_per_atom": -0.079, "band_gap_with_spin_orbit_eV": 0.0, "states_at_fermi_level_with_spin_orbit_per_eV_per_atom": 0.29, "dimensions_of_bonding": 3, "is_polar": false, "nearest_neighbours_Å": {"Au–Ga": 2.68, "Cu–Au": 2.68}, "neighbours": {"Cu": "8 Au at 2.68 Å [cube]", "Au1": "2 Ga at 2.68 Å, 2 Cu at 2.68 Å and 9 Au (4 at 2.91, 1 at 2.97 and 4 at 3.16 Å)", "Au2": "2 Cu at 2.68 Å, 2 Ga at 2.68 Å and 9 Au at 2.91 to 3.16 Å", "Ga": "8 Au at 2.68 Å [cube]"}, "shortest_distances_of_other_pairs_Å": {"Cu–Ga": 3.16}, "lowest_mixture_of_other_formulas": [{"formula": "CuAu2", "space_group": "I4/mmm", "share_of_atoms": 0.5, "formation_energy_eV_per_atom": -0.046, "structure_is_from": "Alexandria"}, {"formula": "Au3Ga2", "space_group": "Pnma", "share_of_atoms": 0.417, "formation_energy_eV_per_atom": -0.187, "structure_is_from": "Alexandria"}, {"formula": "Au", "share_of_atoms": 0.083}], "energy_above_that_mixture_meV_per_atom": 28, "lower_form_from_a_second_start": {"space_group": "Cmmm", "cell": {"a": 4.175, "b": 11.086, "c": 4.179}, "sites": [["Cu", "2a", 0, 0, 0], ["Au", "4i", 0, 0.3447, 0], ["Au", "4j", 0, 0.1537, 0.5], ["Ga", "2c", 0.5, 0, 0.5]]}}, "structure": {"cell": {"a": 4.47, "b": 9.681, "c": 4.466}, "sites": [["Cu", "2a", 0, 0, 0], ["Au", "4i", 0, 0.3464, 0], ["Au", "4j", 0, 0.1529, 0.5], ["Ga", "2c", 0.5, 0, 0.5]], "relaxed_in": "r²SCAN", "before_relaxation": {"source": "a calculated one from the Alexandria database", "space_group": "Cmmm", "cell": {"a": 4.576, "b": 9.463, "c": 4.646}, "sites": [["Cu", "2a", 0, 0, 0], ["Au", "4i", 0, 0.3459, 0], ["Au", "4j", 0, 0.1546, 0.5], ["Ga", "2c", 0.5, 0, 0.5]]}}, "notes_on_the_results": {"notes": ["In a separate calculation of its elastic constants at 0 K, a strain lowered the structure's energy, so it came out mechanically unstable. These values are for it undistorted.", "Started from a learned potential's guess instead, DFT relaxes the crystal into another form, with space group Cmmm and 16.12 Å³ per atom, which is 4 meV per atom lower.", "Neighbours in that form: Cu has 8 Au (4 at 2.70 and 4 at 2.71 Å) and 4 Ga at 2.95 Å [cuboctahedron]. Au1 has 2 Cu at 2.71 Å, 2 Ga at 2.71 Å and 8 Au (4 at 2.95, 2 at 2.96 and 2 at 2.98 Å) [cuboctahedron]. Au2 has 2 Ga at 2.69 Å, 2 Cu at 2.70 Å and 8 Au (4 at 2.95, 2 at 2.98 and 2 at 2.99 Å). Ga has 8 Au (4 at 2.69 and 4 at 2.71 Å) and 4 Cu at 2.95 Å [cuboctahedron].", "The other values and the later notes are of the crystal, and not of that form.", "The relaxed crystal is itself among the listed phases, one from Alexandria.", "No lower state came from starting with parallel spins."]}, "run_times": {"relaxation_and_ground_state": ["The learned potential PET-MAD, first guess at the structure, which DFT may not use (6 atoms): 10 s on 4 vCPUs (AMD EPYC).", "r²SCAN single point, 10 runs (6 atoms): from 8 s (96 k-points, spin-polarised) to 20 s (900 k-points) on 4 vCPUs (AMD EPYC), summing to 2.1 min.", "r²SCAN relaxation, 3 runs (6 atoms): from 12 s (144 k-points, 5 steps) to 23 s (400 k-points, 7 steps) on 4 vCPUs (AMD EPYC), summing to 56 s.", "r²SCAN relaxation, 2 runs (6 atoms, 900 k-points): 14 s (6 steps) and 16 s (7 steps) on 16 vCPUs (AMD EPYC).", "r²SCAN single point with band energies (6 atoms, 504 k-points, bands at 370 k-points): 11 s on 16 vCPUs (AMD EPYC).", "r²SCAN single point with density of states (6 atoms, 256 k-points, 2,048-point k-mesh for the density of states): 24 s on 4 vCPUs (AMD EPYC).", "r²SCAN+SOC single point with density of states (6 atoms, 256 k-points, 2,048-point k-mesh for the density of states): 44 s on 16 vCPUs (Intel Xeon).", "Together these used 37 vCPU-minutes."]}}